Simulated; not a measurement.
{"formula": "NaLiY2Te4", "space_group": "P2/m", "property": "refractive index and optical absorption", "method": {"name": "r²SCAN+rVV10 by independent particles, moved to HSE06's gap, without excitons, local fields, phonons or spin–orbit coupling", "program": "dft", "known_error": "In our tests on 54 crystals with direct gaps over 1.2 eV, it missed the refractive index measured below the gap by 3% on average, while Abbe numbers were about a quarter too high, and absorption near the edge was often only half the measured."}, "notes": ["If p, d or f levels of Te form a band edge, spin–orbit coupling mixes them, which can brighten a weak or forbidden transition, though not one that parity forbids, and can shrink the spread between polarisations.", "The onsets share the error of HSE06's gap. In our tests on 150 semiconductors to which it gave 1 to 4 eV, HSE06 missed the measured gap by 0.3 eV on average, and was up to about 1 eV too narrow in ionic ones.", "The remaining notes are on the crystal's structure and ground state.", "The gap in r²SCAN+rVV10 is typically 20 to 30% too narrow, by our tests.", "With spin–orbit coupling a gap in r²SCAN+rVV10 is usually too narrow, so it needn't be nearer the real one than the gap without."], "caution": "Some of these results are doubtful; see the notes after them.", "structure": {"cell": {"a": 7.563, "b": 4.369, "c": 7.652, "beta": 109.25}, "sites": [["Na", "1a", 0, 0, 0], ["Li", "1e", 0.5, 0.5, 0], ["Y", "1f", 0, 0.5, 0.5], ["Y", "1g", 0.5, 0, 0.5], ["Te", "2m", 0.2522, 0, 0.7463], ["Te", "2n", 0.2556, 0.5, 0.2566]], "relaxed_in": "r²SCAN+rVV10", "starting_structure": "a calculated one from the Alexandria database"}, "values": {"refractive_index_at_long_wavelengths": 2.66, "electronic_permittivity": 7.09, "refractive_index_at_589_nm": 3.01, "refractive_index_at_589_nm_by_polarisation": {"perpendicular to the ab plane": 2.82, "along b": 3.09, "along a": 3.09}, "birefringence_at_long_wavelengths": 0.143, "birefringence_at_589_nm": 0.269, "abbe_number": null, "onset_of_direct_absorption_at_1_per_μm_eV": 2.81, "onset_above_band_gap_eV": 1.07, "onset_of_direct_absorption_at_10_per_μm_eV": 2.94, "direct_absorption_at_589_nm_per_μm": 0, "efficiency_of_an_ideal_solar_cell_0.5_μm_thick_by_direct_absorption_percent": 4.0}, "ground_state": {"method": "r²SCAN+rVV10", "program": "dft", "energy_above_hull_meV_per_atom": 7, "magnetic_order": "none"}, "notes_on_the_results": {"notes": ["Every transition is moved up by 0.34 eV, which makes the least direct gap 1.74 eV, as in HSE06. That is also its band gap, to within 0.02 eV.", "The transition across r²SCAN+rVV10's least direct gap, at Γ, is forbidden or nearly so: its Kane energy 2|p|²/m is under 0.01 eV. The first transition at that point whose mean Kane energy is 1 eV or more lies 1.07 eV higher.", "Direct absorption that is under 1 per μm, but can still matter in a thick piece, begins at the least direct gap of 1.74 eV.", "Some polarisation reaches 1 per μm at 2.80 eV, and at 2.90 eV all of them do, a spread of 0.10 eV. The first polarisation lies along b and the last perpendicular to the ab plane, 90° apart.", "Up to 9 eV, the mean ε₂, smoothed by 0.1 eV, has peaks of 16 at 3.1 eV and 11 at 5.2 eV.", "The mean index rises by 0.4297 from 656 to 486 nm, for an Abbe number of 4.7, which doesn't count, since the crystal absorbs at or near those wavelengths.", "Sunlight (AM1.5G) offers 21.6 mA/cm² above the band gap of 1.73 eV, of which a film 500 nm thick on a mirror, with no reflection at its front, absorbs 3.2. With only the radiative loss of a perfect absorber with that gap, a film's efficiency would be 4.0%.", "Spin–orbit coupling, which is left out, narrows the least direct gap by 0.32 eV, and may move the onsets by as much. A solar cell's efficiency could be far from this one."]}, "run_times": {"this_property": ["HSE06 single point with band energies (8 atoms, 54 k-points, bands at 3 k-points): 30 s on 16 vCPUs (Intel Xeon).", "r²SCAN+rVV10 single point with independent-particle optics (8 atoms, 80 k-points, 102 bands, k·p interpolation between the k-points): 36 s on 4 vCPUs (AMD EPYC).", "r²SCAN+rVV10 single point with independent-particle optics (8 atoms, 80 k-points, 1 k-point for the optics, 24 empty bands): 37 s on 4 vCPUs (Intel Xeon).", "Together these used 13 vCPU-minutes."]}}